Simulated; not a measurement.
{"formula": "ScO2", "space_group": "C2/m", "property": "point defect", "of": {"defect": "O vacancy", "site": ["O", "4i", 0.4012, 0, 0.5452]}, "method": {"name": "r²SCAN supercell at one k-point, searched from several starting structures in PBEsol, corrected for its size, and set against HSE06's band edges", "program": "VASP 6.6.1, with our DFT code for the band edges and the permittivity, and pydefect 0.10.1 for the correction", "known_error": "Seven anion vacancies' levels were 0.6 eV from measured ones on average; formation energies were 0.5 eV off for Schottky and Frenkel pairs, nearly all in halides, and a like calculation of neutral oxygen vacancies was 0.8 eV off."}, "notes": ["Charges from +2 to −2 were calculated, in a supercell of 96 atoms whose images lie 10.7 Å apart. There, at one mean-value k-point, away from Γ, VASP relaxed nine defect structures with PBEsol, and then, with r²SCAN, the best at each charge that the defect held. A relaxation stops, often at its first step in the second functional, once it is predicted to gain under 4 meV more in the first or 8 meV in the second, and that gain is counted. One that runs out of steps may have up to 50 meV left. The size correction (after Kumagai and Oba) uses a static permittivity of 12.0 to 13.6 by axis. Of two sites it is on the one that is lowest at a charge of 0, by 0.01 eV in PBEsol. Its other charges were started only there, and on another site its levels may differ.", "The remaining notes are on the crystal's structure and ground state.", "The gap in r²SCAN is typically 20 to 30% too narrow, by our tests."], "caution": "Some of these results are doubtful; see the notes after them.", "values": {"host_band_gap_eV": 5.32, "stable_charges": [0], "further_charges_may_be_stable": true, "transition_levels": [], "formation_energy_with_fermi_level_at_valence_band_top_eV": {"0": 0.72}, "formation_energy_with_fermi_level_in_mid_gap_eV": 0.72, "growth_for_these_energies": {"chemical_potentials_from_elements_at_0_K_eV": {"O": 0.0}, "in_equilibrium_with": ["the phases into which the crystal would decompose, in its place"]}}, "structure": {"cell": {"a": 6.569, "b": 3.368, "c": 5.746, "beta": 95.8}, "sites": [["Sc", "4i", 0.1784, 0, 0.2254], ["O", "4i", 0.1426, 0, 0.8536], ["O", "4i", 0.4012, 0, 0.5452]], "relaxed_in": "r²SCAN", "starting_structure": "a calculated one from the Open Quantum Materials Database"}, "ground_state": {"method": "r²SCAN", "program": "our DFT code", "energy_above_hull_meV_per_atom": 77, "magnetic_order": "none"}, "notes_on_the_results": {"notes": ["Aligned by the mean electrostatic potential, HSE06's valence-band top lies 0.81 eV below r²SCAN's, and its conduction-band bottom 0.56 eV above r²SCAN's, whose gap is 3.94 eV with the supercell's settings. Unless it is said below, a deep level stays put while those edges move, so its depth changes by that edge's shift.", "At a charge of 0, its nearest O (at first 1.45 Å away) moves about 0.25 Å inwards. At a charge of −2, its nearest O (at first 1.45 Å away) moves about 0.2 Å inwards.", "By these energies the crystal can't form from O₂ at 1000 K and 1 bar (−1.10 eV for O), so, of the growths that its competing phases allow, the one that needs the least of that gas is taken, whether or not it is the best. These energies put the crystal 73 meV per atom above its competing phases of other formulas, so it is taken as level with them, which narrows the chemical potentials' range or fixes them.", "The following capture's numbers are only for information, and aren't settled, since the energy of one of its two charges isn't. At a charge of −2 the defect can capture a hole from the valence-band top, which frees 2.70 eV. The atoms then move, by 2.1 amu^½ Å in mass-weighted distance, and give 1.06 eV to phonons, so the emission peaks at 1.64 eV. Of that relaxation, 0.21 eV is the correction for the cell's size, mostly for the ions' polarisation beyond it. The motion and its forces are only those within the cell. By the forces that set off that motion, the phonons' mean energy is 54 meV, and so the Huang–Rhys factor is 20. That makes the band 0.56 eV wide at half its height in the cold, and 0.64 eV at 300 K. The two states' parabolas cross 0.64 eV up, which is the classical barrier to capture without light. Any error in HSE06's gap passes into these energies. This capture is at the level (−1/−2), 2.70 eV above the valence-band top and 2.61 eV below the conduction-band bottom. That isn't among the levels above, since the state at a charge of −1 misses being stable by 0.08 eV where it comes nearest. In that state, with one unpaired electron and 86% of the atoms' spin on two O, its nearest O (at first 1.45 Å away) moves about 0.2 Å inwards.", "At a charge of −2, but for the move of the conduction-band bottom to HSE06's, electrons are bound hardly more deeply than in the perfect crystal, if at all, and may lie on the host. So that charge isn't counted. A separate search, for the crystal's doping limits, found this defect lower, with a formation energy at the valence-band top of 0.25 eV at a charge of +2, 9.64 eV at −3 and 12.31 eV at −4, though perhaps on another site. So a stable charge or a level may be missing or wrong here. Whether a charge more negative than 0 is stable isn't known, since that turns on an energy that this method can't give.", "These numbers aren't settled, and are only for information. With the Fermi level at the valence-band top, the formation energy came out at 3.59 eV at a charge of −1 and 6.29 eV at −2. Counted from the valence-band top, the runs put the level (0/−2) at 2.79 eV.", "No growth is in equilibrium with so unstable a crystal. Its own atoms' chemical potentials are on average 0.07 eV higher than those that are used, and one element's may be many times that, which would shift the formation energies, but not the levels.", "HSE06 often makes so wide a gap too narrow, by a few tenths of an eV or, in the widest, by over 2 eV, so levels may lie further from one edge or both than is given, and one just inside the true gap may be missed. The edges' error also passes into the formation energies of charged states, and of those with a shallow or localised carrier."]}, "run_times": {"this_property": ["Our DFT code, r²SCAN single point (6 atoms, 160 k-points): 4 s on 4 vCPUs (Intel Xeon 6975P-C).", "Our DFT code, HSE06 single point with band energies (6 atoms, 100 k-points, bands at 8 k-points): 19 s on 16 vCPUs (AMD EPYC).", "Our DFT code, r²SCAN single point with band energies (6 atoms, 300 k-points, bands at 4 k-points): 3 s on 4 vCPUs (AMD EPYC 9R45).", "Our DFT code, r²SCAN DFPT Γ-point phonons, permittivity and Born charges with their ground state (6 atoms, 160 k-points, further k-points of its own for the field's response): 13 s on 4 vCPUs (Intel Xeon 6975P-C).", "pydefect, finite-size charge corrections, 11 runs: 2 to 4 s each on 4 vCPUs (Intel Xeon), summing to 32 s.", "Its runs, timed or not, include those on the perfect crystal, and any on an element, but not those behind its hull of competing phases."]}}